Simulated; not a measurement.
{"formula": "TiCo", "space_group": "Pm-3m", "property": "the elastic constants, and the bulk, shear and Young's moduli", "method": {"name": "small strains, starting from the crystal as relaxed in MS2", "program": "VASP 6.6.1", "run_in": "MS2", "as_run": ["VASP strained the relaxed crystal, in MS2."], "in_general": "The cell is strained slightly along each independent direction, its atoms are relaxed, and the elastic constants are read from the stresses, in the ground state's own method and magnetic order. The moduli are Hill's means for a dense polycrystal at 0 K. They say how a perfect crystal gives at first, and nothing of when it yields or breaks. Our DFT code, VASP or ABINIT gives the forces and stresses, and our own scripts fit the constants to them. Outside our DFT code they also relax the atoms, and they correct VASP's stress for its cutoff.", "caveats": ["In our tests on magnetic metals, MS2's runs in VASP on one structure settled in states up to 0.17 eV per atom apart."]}, "notes": ["VASP strained the relaxed crystal, in MS2."], "values": {"bulk_modulus_in_GPa": 168, "shear_modulus_in_GPa": 94, "Young's_modulus_in_GPa": 238}, "structure": {"cell": {"a": 2.984}, "sites": [["Ti", "1a", 0, 0, 0], ["Co", "1b", 0.5, 0.5, 0.5]], "relaxed_in": "MS2", "starting_structure": "a calculated one from the Materials Project"}, "notes_on_the_results": {"notes": ["Elastic constants in GPa (atoms relaxed under strains of about 2%): C₁₁ = 287, C₁₂ = 108, C₄₄ = 97.1.", "A polycrystal, by Hill's mean: bulk modulus 168 GPa, shear modulus 94.1 GPa, Young's modulus 238 GPa, Poisson's ratio 0.26."]}, "run_times": {"this_calculation": ["The learned potential PET-OMat, finite-difference Hessian to precondition DFT's relaxation, 3 runs (2 atoms): 1 s each on 4 vCPUs (AMD EPYC), summing to 3 s.", "VASP, MS2 relaxation in a fixed cell for the elastic constants, 2 runs (2 atoms, 27×27×27 k-mesh, spin-polarised, 1 step): 38 to 43 min each on 32 vCPUs (AMD EPYC).", "VASP, MS2 relaxation in a fixed cell for the elastic constants (2 atoms, 27×27×27 k-mesh, spin-polarised, 1 step): 4.4 min on 16 vCPUs (Intel Xeon).", "Together these used 44 vCPU-hours."]}}